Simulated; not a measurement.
{"formula": "SrCuO2", "space_group": "P4/mmm", "property": "magnetic moments under pressure", "method": {"name": "r²SCAN, from cells of slightly less and more volume with the shape and atoms relaxed, at 0 K", "program": "dft", "known_error": "In our tests of r²SCAN on three strongly magnetic metals, the net moment's fall with pressure was within 12% of the measured one in two of them, but three times too small in YFe₂, and in 29 crystals whose d ln m/d ln V was 1 or more, another meta-GGA found no magnetic order in half, and typically differed by a factor of two in the rest."}, "notes": ["The remaining notes are on the crystal's structure and ground state.", "Without a U, r²SCAN can turn an insulating oxide or halide with moments into a metal.", "r²SCAN can give a metal moments that are too large, or that the real one lacks, and can choose the wrong order."], "structure": {"cell": {"a": 3.907, "c": 3.448}, "sites": [["Sr", "1a", 0, 0, 0], ["Cu", "1d", 0.5, 0.5, 0.5], ["O", "2e", 0, 0.5, 0.5]], "relaxed_in": "r²SCAN", "starting_structure": "a calculated one from the Open Quantum Materials Database"}, "values": {"log_moment_slope_with_log_volume": 0.2, "hydrostatic_bulk_modulus_GPa": 119}, "ground_state": {"method": "r²SCAN", "program": "dft", "energy_above_hull_meV_per_atom": 9, "magnetic_order": "antiferromagnetic"}, "notes_on_the_results": {"notes": ["With 2% less and more volume (steps of 0.02 in ln V), and the shape and atoms relaxed, in the same magnetic order, the pressure changes by +2.48 and −2.27 GPa, which is a bulk modulus of 119 GPa. Each 1% of volume changes a by 0.24% and c by 0.53%.", "The integral of the spin density's size, which is 0.16 μB per atom, changes by −0.43% when squeezed and by +0.36% when stretched, so d ln m/d ln V is 0.20.", "The remaining notes are on the crystal's structure and ground state.", "The crystal lies 9 meV per atom above another structure of this formula, one from the Materials Project in space group Cmcm."]}, "run_times": {"this_property": ["r²SCAN relaxation in a fixed cell, 5 runs (16 atoms, 512 k-points, spin-polarised): from 31 s (1 step) to 99 s (3 steps) on 16 vCPUs, summing to 4.7 min."]}}